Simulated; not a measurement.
{"title": "Diffusion of Ag through RhSi, by Rh vacancies", "series": ["Ag in silicides, on a metal's site", "Guests in RhSi, on the Rh site"], "method": "Plane-wave PAW DFT in our DFT code, in a neutral periodic cell of the ideal crystal, of fixed size, at 0 K, with no zero-point energy or spin–orbit coupling. The learned potential PET-OMat-S 1.0 proposed starting structures, and gives none of the values. r²SCAN relaxed them with quicker settings: a 2×2×2 k-mesh, a smearing of 0.2 eV, coarser grids, larger cores for a host's late metals, and plane waves that fade out around 390 eV. r²SCAN's energies are single points at those structures, on a 6×6×5 mesh (interpolated from a coarser one) with that cutoff at 450 eV and a search for lower electronic and magnetic states, and are extrapolated from a smearing of 0.1 eV to none. PBEsol, RPBE and optB86b-vdW gave single points on the coarse mesh, with spin only where r²SCAN has moments and with those structures stretched to each one's own lattice, and take r²SCAN's correction for the mesh.", "search": "The potential found 16 forms and tried 96 paths between them. r²SCAN then made 15 relaxations, screened the saddles that could matter by single points, and made 14 climbing-image elastic bands, from bent starts. No saddle's vibrations were calculated. The search allows one vacancy, within 5.2 Å of the guest, and at most one host atom on a wrong site, so it leaves out clusters of vacancies. This is diffusion through the perfect lattice, while in a real film grain boundaries are often much faster.", "definitions": "The migration barrier is the highest saddle of the lowest path found on which the guest can travel without end, over the defect's lowest form. The pair has to travel as a whole, so the vacancy must also get round the guest, or leave it and come back. A binding energy is positive where the two attract. The activation energies are the highest saddle over the lone guest on its site, with and without the cost of making the vacancy, and hold at low temperature while few guests are paired. But where a vacancy costs less than the binding energy, most guests on these sites are paired in equilibrium, so the one with equilibrium vacancies counts from the pair, and equals the migration barrier. Clusters aren't allowed for. A guest that prefers another sort of site has to pay that difference too. A removed host atom goes to a reservoir at either of two limits. Each is where the host meets that pure element (face-centred cubic Rh; diamond-cubic Si) or, if that comes first, where the other element's vacancies cost nothing. Each method has its own limits, which are named as in r²SCAN. These are outer bounds, which ignore antisites, the host's other compounds and any that the guest would form. A relaxation volume is by how much the defect would swell the crystal at a fixed shape (which the bulk modulus also assumes), and directions are on the conventional cell's three axes.", "known_errors": "Against measurements, the main method's activation energies with equilibrium vacancies, taken at a pure element's chemical potential or midway between the two and not at these records' narrower limits, were 51% off on average (2.25 eV, and at worst 101% too high, for Mo in MoSi₂) for 10 cases in TiC, ZrC, NbC, NiAl, MoSi₂, TiSi₂, CoSi₂ and TiN, and 9 were too high. That misses our mark for the values. The other functionals erred alike. The cell's size and the search's limits explain a part. The rest, which wasn't tested, is probably that real samples are off stoichiometry, and diffuse by clusters of defects or along boundaries. So diffusion in a real film may be many decades faster. The barrier wasn't checked apart from the other terms. In tests, a final mesh 1.6 times as dense moved 9 barriers by 0.01 eV on average (0.4% of their size, and 0.03 eV at most), and 21 vacancies' formation energies by 0.03 eV on average (1.4% of their size, and 0.13 eV at most). Cells of twice the size moved 14 barriers by 0.09 eV on average (3.0% of their size, and 0.39 eV at most), and 12 vacancies' formation energies by 0.07 eV on average (2.3% of their size, and 0.29 eV at most). VASP in our DFT code's place moved 7 barriers by 0.01 eV on average (0.3% of their size, and 0.02 eV at most), and 4 vacancies' formation energies by 0.01 eV on average (0.3% of their size, and 0.02 eV at most). The search can miss a lower path or form. Of 53 routes that a test searched again, twice as hard and with other potentials, 4 ended with a saddle or a resting form over 0.1 eV lower, and 2 with one that much higher, by up to 23% of the barrier. Binding energies are less sure in proportion. The denser mesh moved 7 of them by 0.03 eV on average (9% of their size, and 0.06 eV at most), and the larger cells moved 10 by 0.04 eV (10%, and 0.14 eV at most).", "doubts": ["Some of these results are doubtful; see the notes after them."], "host": {"name": "RhSi", "structure": "MnP type", "space_group": "Pnma (62)", "r²SCAN lattice constants, Å": [5.545, 3.092, 6.376], "r²SCAN bulk modulus, GPa": 218, "supercell": "96 sites, at least 11.26 Å from their images", "formation energy, eV per atom": {"r²SCAN": -0.85, "PBEsol": -0.88, "RPBE": -0.79, "optB86b-vdW": -0.78}, "r²SCAN mean Bader charges, e": {"Rh": -0.81, "Si": 0.81}, "r²SCAN chemical potentials, in eV from the pure elements'": {"Rh-rich": {"Rh": 0.0, "Si": -1.69}, "Si-rich": {"Rh": -1.69, "Si": 0.0}}}, "values": {"migration barrier, eV": {"r²SCAN": 3.18, "PBEsol": 3.21, "RPBE": 2.84, "optB86b-vdW": 3.01}, "vacancy's formation energy, eV": {"against pure Rh": {"r²SCAN": 2.96, "PBEsol": 2.87, "RPBE": 2.72, "optB86b-vdW": 2.73}, "Rh-rich": {"r²SCAN": 2.96, "PBEsol": 2.87, "RPBE": 2.72, "optB86b-vdW": 2.73}, "Si-rich": {"r²SCAN": 1.27, "PBEsol": 1.1, "RPBE": 1.14, "optB86b-vdW": 1.16}}, "activation energy with equilibrium vacancies, eV": {"Rh-rich": {"r²SCAN": 5.78, "PBEsol": 5.62, "RPBE": 5.21, "optB86b-vdW": 5.39}, "Si-rich": {"r²SCAN": 4.09, "PBEsol": 3.85, "RPBE": 3.63, "optB86b-vdW": 3.82}}, "binding energy of the lowest pair, eV": {"r²SCAN": 0.36, "PBEsol": 0.46, "RPBE": 0.35, "optB86b-vdW": 0.36}, "activation energy at a fixed concentration of vacancies, eV": {"r²SCAN": 2.82, "PBEsol": 2.75, "RPBE": 2.49, "optB86b-vdW": 2.65}, "r²SCAN binding energy of a pair 4.48 Å apart, partly with the quicker settings, eV": 0.13, "the path's highest hop that moves the guest": {"in which": "the guest moves 3.0 Å", "its top over the lowest pair, eV": {"r²SCAN": 2.36, "PBEsol": 2.44, "RPBE": 2.1, "optB86b-vdW": 2.25}}, "directions": "That barrier is for travel along [0 1 0] or any equivalent. A vacancy that goes further than 5.2 Å from the guest wasn't tried, and might open more directions at that barrier.", "migration barrier within the (0 0 1) plane or any equivalent (an upper bound), eV": {"r²SCAN": 3.32, "PBEsol": 3.36, "RPBE": 2.96, "optB86b-vdW": 3.14}, "migration barrier in all three dimensions (an upper bound), eV": {"r²SCAN": 3.4, "PBEsol": 3.65, "RPBE": 3.13, "optB86b-vdW": 3.33}, "agreement": "r²SCAN, PBEsol, RPBE and optB86b-vdW put the migration barrier from 2.84 to 3.21 eV, a spread of 12% of r²SCAN's value."}, "rates": {"about": "Each is log₁₀ of a rate in s⁻¹, as ν exp(−E/kT) with that functional's energy. ν is 3.9 THz, the frequency in a sine-shaped well of the limiting hop's r²SCAN height, length and mass. That leaves out the entropy and the number of equivalent hops, which can add two or more decades, and an error of 0.1 eV is 0.75 decades at 400 °C.", "one pair's passages over the highest saddle": {"100 °C": {"r²SCAN": -30.4, "PBEsol": -30.8, "RPBE": -25.8, "optB86b-vdW": -28.1}, "400 °C": {"r²SCAN": -11.2, "PBEsol": -11.5, "RPBE": -8.7, "optB86b-vdW": -10.0}, "800 °C": {"r²SCAN": -2.4, "PBEsol": -2.5, "RPBE": -0.8, "optB86b-vdW": -1.6}}}, "the lowest form, in r²SCAN": {"form": "The guest is on a site of Rh, 0.1 Å from its centre. Empty site: Rh (4.2 Å from the guest).", "guest's nearest atoms' distances, Å": {"Si": [2.47, 2.56, 2.56, 2.56, 2.57, 2.71], "Rh": [2.82, 2.83, 2.92, 2.93, 3.13, 3.14]}, "guest's Bader charge, e": -0.19, "guest's Bader volume, Å³": 15.5, "guest's moment, μB": 0.0, "relaxation volume, Å³": -1.4, "atoms around the guest (x y z from it, Å)": "Si -1.84 0.01 -1.65; Si 1.80 -1.61 -0.84; Si -1.07 -1.62 1.67; Si -1.02 1.56 1.75; Si 1.79 1.64 -0.84; Si 0.96 0.21 2.53; Rh 2.72 0.02 0.71; Rh -2.73 -0.01 0.72; Rh -0.02 -1.54 -2.48; Rh -0.02 1.57 -2.47; Rh 0.00 -3.13 0.10; Rh 0.00 3.14 0.11"}, "the highest saddle, in r²SCAN": {"on a hop in which": "an atom of Rh moves 3.09 Å", "that atom's nearest atoms' distances, Å": {"Si": [2.18, 2.31, 2.44, 2.55], "Rh": [2.68]}, "guest's nearest atoms' distances, Å": {"Si": [2.5, 2.51, 2.53, 2.63, 2.65, 2.66], "Rh": [2.91, 2.95, 2.95, 3.07, 3.1]}, "guest's Bader charge, e": -0.24, "guest's Bader volume, Å³": 16.4, "guest's moment, μB": 0.0, "relaxation volume, Å³": 6.5, "atoms around the guest (x y z from it, Å)": "Si -1.73 -0.05 -1.81; Si -0.95 1.63 1.66; Si -0.85 -1.58 1.78; Si 1.90 -1.59 -0.88; Si 1.91 1.61 -0.89; Si 1.13 0.01 2.41; Rh 2.84 0.02 0.66; Rh 0.09 1.57 -2.49; Rh 0.09 -1.57 -2.50; Rh 0.00 -3.07 0.10; Rh 0.12 3.10 0.08; Rh -2.92 -1.41 0.76"}, "path": {"about": "Energies here are r²SCAN's with the quicker settings, over form A, which is the lowest with the final ones. These hops can be repeated without end, and each round advances the guest by 3.09 Å along [0 1 0] on average.", "forms": {"A": {"energy, eV": 0.0, "form": "The guest is on a site of Rh, 0.1 Å from its centre. Empty site: Rh (4.2 Å from the guest)."}, "B": {"energy, eV": 0.15, "form": "The guest is on a site of Rh, 0.09 Å from its centre. Empty site: Rh (2.8 Å from the guest)."}, "C": {"energy, eV": 0.27, "form": "The guest is on a site of Rh, 0.07 Å from its centre. Empty site: Rh (4.2 Å from the guest)."}, "D": {"energy, eV": 0.41, "form": "The guest is on a site of Rh, 0.06 Å from its centre. Empty site: Rh (3.0 Å from the guest)."}}, "hops": [{"from": "B", "to": "C", "in which": "an atom of Rh moves 3.09 Å", "top, eV": 3.17}, {"from": "C", "to": "D", "in which": "an atom of Rh moves 2.8 Å", "top, eV": 2.94}, {"from": "D", "to": "D", "in which": "the guest moves 3.0 Å", "top, eV": 2.34}, {"from": "D", "to": "C", "in which": "an atom of Rh moves 2.8 Å", "top, eV": 2.94}, {"from": "C", "to": "B", "in which": "an atom of Rh moves 3.09 Å", "top, eV": 3.17}]}, "notes_on_the_results": {"doubts": ["A host atom's hop limits the path, and atoms can take wrong sites well under its top. Cycles with two host atoms on wrong sites weren't tried, so the barrier is an upper bound."]}, "run_times": ["r²SCAN relaxation of the perfect supercell, in our DFT code (96 atoms): 36 s on 16 vCPUs (AMD EPYC).", "r²SCAN single points at the full cutoff, on the fine mesh with a search for lower electronic states, and on the coarse mesh, in our DFT code, 11 runs (95 to 96 atoms): 28 to 72 s each on one H100.", "single points in PBEsol, RPBE, optB86b-vdW, in our DFT code, 4 runs (95 to 96 atoms): 8 to 34 s each on one H100.", "relaxations of a reference crystal or molecule in each functional, in our DFT code, 8 runs (1 to 8 atoms): 6 to 69 s each on 8 vCPUs (AMD EPYC, Intel Xeon).", "a search for forms and paths with the learned potential PET-OMat-S 1.0, which only proposes structures (95 atoms): 952 s on 8 vCPUs (AMD EPYC).", "a stretch of the search for the lowest path, which is many r²SCAN relaxations and elastic bands, in our DFT code (95 atoms): 181 s on one H100.", "a search for single sites' forms with the learned potential PET-OMat-S 1.0, which only proposes structures, 2 runs (95 to 96 atoms): 96 to 259 s each on 4 vCPUs (AMD EPYC).", "r²SCAN relaxations of one site, in our DFT code, 2 runs (95 to 96 atoms): 68 to 76 s each on 8 vCPUs (AMD EPYC, Intel Xeon)."]}